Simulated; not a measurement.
{"formula": "HoRhIn", "space_group": "P-62m", "property": "Bader charges", "method": {"name": "r²SCAN, with Bader's analysis of the density", "program": "our DFT code", "known_error": "In our tests on ten compounds of lanthanides with 4f in the core, our DFT code's charge on the lanthanide was 0.03 to 0.08 e higher than VASP's, and no other element's differed by more."}, "notes": ["Sites are numbered by element in the order of the structure's list, and are given only where an element's atoms differ by 0.05 e or more.", "A Bader charge is not an oxidation state: in a salt it's usually smaller, and in an alloy it also counts how the atoms share the space.", "Our own script averages the atoms' charges, and gives any maximum of the density on a bond between two like atoms of a non-metal or metalloid to those atoms.", "Electrons between the atoms, as in an electride, count as an atom's unless the density has a maximum there.", "The remaining notes are on the crystal's structure and ground state.", "A real form can lie above another if it is made at high pressure or temperature. DFT can also misrank two forms, as r²SCAN puts rutile above anatase, and hcp Co above bcc.", "Ho is calculated as trivalent, with its 4f electrons held in the core, so their moment and levels are left out. Its PAW file is pslibrary's, regenerated with an added f projector that was set by agreement with VASP."], "caution": "The crystal's structure or ground state is in some doubt; see the notes after the results.", "values": {"mean_charges_e": {"Ho": 1.56, "Rh": -1.5, "In": -0.06}, "charges_of_unlike_sites_e": {"Rh1": -1.32, "Rh2": -1.58}, "mean_basin_volumes_Å3": {"Ho": 16.5, "Rh": 24.4, "In": 21.4}}, "structure": {"cell": {"a": 7.457, "c": 3.88}, "sites": [["Ho", "3f", 0.4062, 0, 0], ["Rh", "1a", 0, 0, 0], ["Rh", "2d", "1/3", "2/3", 0.5], ["In", "3g", 0.7428, 0, 0.5]], "relaxed_in": "r²SCAN", "starting_structure": "a measured one from the Crystallography Open Database"}, "ground_state": {"method": "r²SCAN", "program": "our DFT code", "energy_above_hull_meV_per_atom": 7, "magnetic_order_without_4f_moments": "none"}, "notes_on_the_results": {"notes": ["The remaining notes are on the crystal's structure and ground state.", "The crystal lies 7 meV per atom above another structure of this formula, one built by analogy with a form of LuRhIn, in space group Pnma."]}, "run_times": {"this_property": ["Our DFT code, r²SCAN single point with Bader charges (9 atoms, 637 k-points): 29 s on 4 vCPUs (AMD EPYC)."]}}